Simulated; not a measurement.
{"formula": "Ca8AsP3I4", "space_group": "R-3m", "property": "self-trapping of a carrier as a small polaron", "of": {"carrier": "electron"}, "method": {"name": "r²SCAN+rVV10 supercell at one k-point, searched from several distortions in PBEsol, with the carrier's self-interaction avoided by taking its energy from an orbital of the distorted, neutral cell and its forces from a run with a twentieth of it", "program": "VASP 6.6.1, with our DFT code for the permittivities", "known_error": "In 34 cases in oxides and halides, of which only three were free holes, it agreed with measurement on whether a carrier traps itself."}, "notes": ["A starting distortion around a single atom was calculated for Ca, and for no other element.", "Only a few of the crystal's bonds and sites were distorted, so a trap elsewhere isn't ruled out.", "The values leave out spin–orbit coupling.", "The remaining notes are on the crystal's structure and ground state.", "The gap in r²SCAN+rVV10 is typically 20 to 30% too narrow, by our tests."], "values": {"trapping_energy_eV": 0.0}, "structure": {"cell": {"a": 8.6, "c": 22.118}, "sites": [["Ca", "6c", 0, 0, 0.2697], ["Ca", "18h", 0.1648, 0.8352, 0.6026], ["As", "3a", 0, 0, 0], ["P", "9e", 0.5, 0, 0], ["I", "3b", 0, 0, 0.5], ["I", "9d", 0.5, 0, 0.5]], "relaxed_in": "r²SCAN+rVV10", "starting_structure": "a calculated one from the Alexandria database"}, "ground_state": {"method": "r²SCAN+rVV10", "program": "our DFT code", "energy_above_hull_meV_per_atom": 1, "magnetic_order": "none"}, "notes_on_the_results": {"notes": ["The supercell has 64 atoms, and its images lie 12.4 Å apart. In that cell, at one mean-value k-point, away from Γ, VASP relaxed three starting distortions with PBEsol, in which none bound the electron, and then the likeliest of them with r²SCAN+rVV10. In r²SCAN+rVV10, at that k-point, the undistorted cell's lowest empty orbital is 89% on Ca and 8% on I, counting only what lies within spheres about the atoms, which would miss much of it if it is s-like.", "No self-trapped electron was found. From the likeliest starting structure it spread too far to count as localised in both functionals, even when the forces that it exerts on the atoms were artificially increased. So the trapping energy is given as 0. A large polaron, wider than the cell, isn't ruled out."]}, "run_times": {"this_property": ["Our DFT code, r²SCAN single point, 2 runs (16 atoms): 11 s (25 k-points) and 24 s (108 k-points) on 4 vCPUs (Intel Xeon).", "Our DFT code, r²SCAN single point with band energies (16 atoms, 25 k-points, bands at 35 k-points): 10 s on 16 vCPUs (Intel Xeon).", "Our DFT code, r²SCAN single point with band energies (16 atoms, 25 k-points, bands at 3 k-points): 10 s on 4 vCPUs (Intel Xeon).", "Our DFT code, r²SCAN DFPT Γ-point phonons, permittivity and Born charges with their ground state (16 atoms, 50 k-points, further k-points of its own for the field's response): 1.8 min on 16 vCPUs (Intel Xeon)."]}}